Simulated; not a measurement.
{"formula": "Ag2AlSn", "space_group": "P4/mmm", "property": "relaxed structure and formation energy", "method": {"name": "r²SCAN", "program": "dft", "known_error": "On alloys and other crystals with few anions or none in our tests, it missed measured formation enthalpies by 0.05 eV per atom and volumes by 1.5% on average. Its competing phases and elements may have used any of our builds. Put on one zero, their energies agreed within 0.13 meV per atom in nine of ten, but about one magnetic run in fifty ended in another state."}, "notes": ["A learned potential took the relaxation's first steps, and DFT finished it. No distortion of lower symmetry was looked for, except any that an order of spins or orbitals brings, so the crystal may be unstable against one.", "The values with spin–orbit coupling rest on a further run, with no atom moved. All the others leave it out.", "The hull is built from a list of measured and predicted phases of these elements, in the same method. Most of those were relaxed by a learned potential and then loosely by DFT, which in a few left the potential's cell as it was.", "In our tests the cohesive energies of 22 transition metals missed by 0.4 eV per atom on average, and a compound carries its elements' errors in proportion.", "The states at the Fermi level are averaged over about 0.1 eV.", "The formation energy is relative to fcc Ag, fcc Al and grey Sn.", "Our list of phases has no other structure of this formula, so none was compared.", "r²SCAN puts grey tin, the reference for Sn, about 0.1 eV per atom too far below white tin, the metal (against the real difference in Mehl et al., arXiv:2010.07168). So a metal's formation energy can be about 0.1 eV too high for each Sn atom, as our fit to measured intermetallics also finds, with a wide scatter. That changes its energy above the hull only where elemental Sn is a competing phase."], "structure": {"cell": {"a": 3.002, "c": 8.542}, "sites": [["Ag", "2g", 0, 0, 0.208], ["Al", "1c", 0.5, 0.5, 0], ["Sn", "1d", 0.5, 0.5, 0.5]], "relaxed_in": "r²SCAN", "before_relaxation": {"source": "a calculated one from the Alexandria database", "space_group": "P4/mmm", "cell": {"a": 3.028, "c": 8.577}, "sites": [["Ag", "2g", 0, 0, 0.2081], ["Al", "1c", 0.5, 0.5, 0], ["Sn", "1d", 0.5, 0.5, 0.5]]}}, "values": {"formation_energy_eV_per_atom": 0.085, "energy_above_hull_meV_per_atom": 128, "cohesive_energy_eV_per_atom": 3.06, "band_gap_eV": 0.0, "states_at_fermi_level_per_eV_per_atom": 0.31, "unenhanced_sommerfeld_coefficient_mJ_per_K2_per_mol_of_atoms": 0.72, "density_g_per_cm3": 7.79, "volume_Å3_per_atom": 19.25, "magnetic_order": "none", "formation_energy_with_spin_orbit_eV_per_atom": 0.086, "band_gap_with_spin_orbit_eV": 0.0, "states_at_fermi_level_with_spin_orbit_per_eV_per_atom": 0.31, "dimensions_of_bonding": 3, "is_polar": false, "nearest_neighbours_Å": {"Ag–Al": 2.77, "Sn–Sn": 3.0}, "neighbours": {"Ag": "4 Al at 2.77 Å, 4 Ag at 3.00 Å and 4 Sn at 3.28 Å", "Al": "8 Ag at 2.77 Å and 4 Al at 3.00 Å [cuboctahedron]", "Sn": "4 Sn at 3.00 Å and 8 Ag at 3.28 Å [cuboctahedron]"}, "lowest_mixture_of_other_formulas": [{"formula": "Ag3Al", "space_group": "R3", "share_of_atoms": 0.5, "formation_energy_eV_per_atom": -0.064, "structure_is_from": "the Materials Project"}, {"formula": "AgAl", "space_group": "Pmmn", "share_of_atoms": 0.25, "formation_energy_eV_per_atom": -0.043, "structure_is_from": "Alexandria"}, {"formula": "Sn", "share_of_atoms": 0.25}], "energy_above_that_mixture_meV_per_atom": 128}, "notes_on_the_results": {"notes": ["No lower state came from starting with parallel spins."]}, "run_times": {"relaxation_and_ground_state": ["The learned potential PET-MAD, first guess at the structure, which DFT may not use (4 atoms): 12 s on 4 vCPUs (Intel Xeon).", "r²SCAN single point, 4 runs (4 atoms): from 4 s (392 k-points, light settings) to 15 s (392 k-points, spin-polarised, light settings) on 4 vCPUs (Intel Xeon), summing to 31 s.", "r²SCAN relaxation (4 atoms, 486 k-points, 6 steps): 10 s on 4 vCPUs (Intel Xeon).", "r²SCAN relaxation (4 atoms, 2,704 k-points, 5 steps): 11 s on 16 vCPUs (AMD EPYC).", "r²SCAN single point with band energies (4 atoms, 588 k-points, bands at 256 k-points): 13 s on 4 vCPUs (Intel Xeon).", "r²SCAN single point with density of states (4 atoms, 2,000 k-points): 24 s on 4 vCPUs (Intel Xeon).", "r²SCAN+SOC single point with density of states (4 atoms, 2,000 k-points): 20 s on 16 vCPUs (AMD EPYC).", "Together these used 14 vCPU-minutes."]}}